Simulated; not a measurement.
{"formula": "Sr2RhIr3Sb4", "space_group": "P-4m2", "property": "orbital make-up of the electronic states", "method": {"name": "r²SCAN, with Löwdin's projections of the states", "program": "our DFT code", "known_error": "In our tests on 61 crystals, our DFT code and VASP agreed within 0.05 eV on a centre and 1 point on a share nine times in ten, but another choice of orbitals often changes a share by 10 to 60% of itself, and typically moves a centre by 0.1 eV, or by 0.3 for an early metal's d and 0.7 for a metal's p."}, "notes": ["Our DFT code projects the states on free atoms' orbitals, made orthogonal by Löwdin's method, and our own script averages over energy, so counts and shares are approximate.", "A shell's centre is the mean energy of the middle 80% of its filled states, over all its element's atoms, and its marks are the means around their 10% and 90% points. Its count includes its share of the bonds, so a formally empty shell has one too.", "Energies are from the Fermi level, and states are counted down to −12 eV, or −17 for Sb 5s and Sb 5p. A shell may have gaps between its marks, so its centre is a mean and needn't be a level. Weight in a distant band can pull a mark far out, and the centre too.", "Densities of states are of both spins, and are converged to about 5%, except beside narrow peaks and in dips. Those at the Fermi level are averaged over about 0.1 eV, so beside a steep edge they take in its tail.", "The rest of the states lies in shells that aren't named, such as most elements' outer s, or in no orbital, as between the atoms. Most metals' empty p shells aren't projected on, so their neighbours' counts and shares take in part of that weight.", "The empty d shell of Sr is projected on for the shares, and not for the counts.", "The d shell of Sr is wide enough to take in part of the neighbours' states, so its weight at the Fermi level can be too high.", "These states are calculated without spin–orbit coupling, which would split Ir 5d and Sb 5p.", "The remaining notes are on the crystal's structure and ground state.", "The magnetic orders were compared without spin–orbit coupling, which is strong on Rh, and can change which is lowest."], "caution": "The crystal's structure or ground state is in some doubt; see the notes after the results.", "structure": {"cell": {"a": 4.585, "c": 10.54}, "sites": [["Sr", "2g", 0, 0.5, 0.2495], ["Rh", "1a", 0, 0, 0], ["Ir", "1b", 0.5, 0.5, 0], ["Ir", "2g", 0, 0.5, 0.6221], ["Sb", "1c", 0.5, 0.5, 0.5], ["Sb", "1d", 0, 0, 0.5], ["Sb", "2g", 0, 0.5, 0.871]], "relaxed_in": "r²SCAN", "starting_structure": "a calculated one from the Alexandria database"}, "values": {"filled_shells": {"Rh 4d": {"electrons_per_atom": 8.6, "centre_eV": -2.58, "lower_mark_eV": -4.5, "upper_mark_eV": -1.2}, "Ir 5d": {"electrons_per_atom": 8.3, "centre_eV": -2.85, "lower_mark_eV": -5.0, "upper_mark_eV": -1.1}, "Sb 5s": {"electrons_per_atom": 1.6, "centre_eV": -10.3, "lower_mark_eV": -11.7, "upper_mark_eV": -5.2}, "Sb 5p": {"electrons_per_atom": 3.5, "centre_eV": -4.07, "lower_mark_eV": -6.3, "upper_mark_eV": -0.8}}, "states_at_the_fermi_level_per_eV_per_atom": 0.42, "mean_states_per_eV_per_atom_in_ranges_from_the_fermi_level": {"−1.5 to 0 eV": 0.56, "−0.3 to 0 eV": 0.48, "0 to 0.3 eV": 0.48, "0 to 1.5 eV": 0.42}, "shares_at_the_fermi_level_percent": {"Ir 5d": 32, "Sb 5p": 29, "Sr 4d": 15, "Rh 4d": 15, "Sb 5s": 2, "the rest": 7}, "states_at_the_fermi_level_per_eV_per_atom_of_its_element": {"Sr 4d": 0.32, "Rh 4d": 0.63, "Ir 5d": 0.45, "Sb 5s": 0.02, "Sb 5p": 0.3}}, "ground_state": {"method": "r²SCAN", "program": "our DFT code", "energy_above_hull_meV_per_atom": 2, "magnetic_order": "ferromagnetic", "kind_of_order_is_decided_in_this_method": false}, "notes_on_the_results": {"notes": ["Within 1.5 eV of the Fermi level the density of states, per eV and atom and averaged over about 0.1 eV, is highest (0.70) at −1.45 eV. Within 1.5 eV of the Fermi level it is lowest (0.21) at +1.45 eV.", "The remaining notes are on the crystal's structure and ground state.", "The magnetic order is undecided, since the lowest states are too close to rank with confidence. DFT often gives a metal weak moments that the real one lacks, so this one's may not be real."]}, "run_times": {"this_property": ["Our DFT code, r²SCAN single point with density of states, 2 runs (10 atoms, 256 k-points, 1,372-point k-mesh for the density of states, spin-polarised): 90 s to 1.8 min each on 16 vCPUs (AMD EPYC).", "Of these, the runs added for the analysis of the shells (methods run: r²SCAN) used 24 vCPU-minutes.", "Of these, the runs added for the analysis of the Fermi level (methods run: r²SCAN) used 29 vCPU-minutes.", "A calculation may also rest on runs that weren't added for it."]}}